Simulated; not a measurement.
{"series": "A radical breaks one of a surface atom's bonds (the etchant: F; the surface: Si₀.₅Ge₀.₅(100)-(2×1), with one F on each dimer atom; the site: 3; the atom's end groups: F; the atom's bonds to the solid: 3; the atom that the radical attacks: the reacting one; the kind of bond: one to the solid)", "what_changes": "the bond", "about": "These values are gathered from the members' own records, and the series may have further members that aren't given here. A pair of members is compared in the methods that have both. The methods disagree on it if two put it in opposite orders, each by more than any stated margin, and it's otherwise too close to tell if one is within that margin. Signs are counted likewise. A percentage is null where the mean size is within the margin. Agreement between methods doesn't show that they're right.", "quantities": [{"quantity": "the largest rise on the whole way from the reactants to the products, any desorption included, in eV", "methods_and_checks": ["Plane-wave PAW DFT on slabs in the DFT code, with no zero-point terms. A learned potential proposed the structures, r²SCAN+rVV10 converged them, and any other method is a single point on those. For five abstractions of H from silanes and germane by H or Br atoms in the gas, whose measured activation energies are 0.03 to 0.22 eV, r²SCAN+rVV10 and HSE06-D3(BJ) gave no barrier, and CCSD(T) on r²SCAN+rVV10's paths was 67% too low, so all missed our mark. The highest step of one atom's removal didn't predict the measured activation energies of eight whole etches of Si and SiO₂, and missed our mark. Three of those, all by halogens or their atoms, had a stage for which no path to a stable product was found, and the other five were off by 0.8 eV on average (about 80%). RPBE has no dispersion term, so can put a state that dispersion binds, as it does a large adsorbed molecule, far too high. The methods' agreement is therefore also counted without it. A value “on a cluster” is a hybrid's on the slab, corrected to the named method on a cluster that is cut from it, and so isn't independent of that hybrid's."], "members": [{"member": "to *Si (a back bond)", "note": "No saddle was found. Its own record lists a doubt. A search for the etchant's first reaction there has a record of its own. Its path was found by leading the etchant in along one line, and a free one may react elsewhere first.", "r²SCAN+rVV10": 0.0}, {"member": "to *SiF (a dimer bond)", "note": "Its own record lists a doubt. One of its states has partly filled levels, and so no true spin state. Its saddle comes after the etchant has bound, which it did with no barrier. Its path was found by leading the etchant in along one line, and a free one may react elsewhere first.", "r²SCAN+rVV10": 0.14, "HSE06-D3(BJ)": 0.17, "rev-vdW-DF2": 0.17, "RPBE": 0.16}]}, {"quantity": "the reaction energy, in eV", "methods_and_checks": ["Plane-wave PAW DFT on slabs in the DFT code, with no zero-point terms. A learned potential proposed the structures, r²SCAN+rVV10 converged them, and any other method is a single point on those. For five abstractions of H from silanes and germane by H or Br atoms in the gas, whose measured activation energies are 0.03 to 0.22 eV, r²SCAN+rVV10 and HSE06-D3(BJ) gave no barrier, and CCSD(T) on r²SCAN+rVV10's paths was 67% too low, so all missed our mark. The highest step of one atom's removal didn't predict the measured activation energies of eight whole etches of Si and SiO₂, and missed our mark. Three of those, all by halogens or their atoms, had a stage for which no path to a stable product was found, and the other five were off by 0.8 eV on average (about 80%). RPBE has no dispersion term, so can put a state that dispersion binds, as it does a large adsorbed molecule, far too high. The methods' agreement is therefore also counted without it. A value “on a cluster” is a hybrid's on the slab, corrected to the named method on a cluster that is cut from it, and so isn't independent of that hybrid's."], "members": [{"member": "to *Si (a back bond)", "note": "Its own record lists a doubt. A search for the etchant's first reaction there has a record of its own.", "r²SCAN+rVV10": -2.96, "HSE06-D3(BJ)": -2.67, "rev-vdW-DF2": -3.11, "RPBE": -2.64, "ωB97M-V on a cluster": -2.73}, {"member": "to *SiF (a dimer bond)", "note": "Its own record lists a doubt. One of its states has partly filled levels, and so no true spin state.", "r²SCAN+rVV10": -3.21, "HSE06-D3(BJ)": -2.98, "rev-vdW-DF2": -3.34, "RPBE": -2.8, "ωB97M-V on a cluster": -3.03}], "agreement": {"margin": 0.03, "all methods but RPBE and ωB97M-V on a cluster": {"on_each_member's_sign": {"agree": 2, "disagree": 0}, "on_each_pair's_order": {"agree": 1, "disagree": 0}}, "all methods": {"on_each_member's_sign": {"agree": 2, "disagree": 0}, "on_each_pair's_order": {"agree": 1, "disagree": 0}}, "HSE06-D3(BJ) against r²SCAN+rVV10": {"on_each_member's_sign": {"agree": 2, "disagree": 0}, "on_each_pair's_order": {"agree": 1, "disagree": 0}, "mean_difference": 0.26, "mean_absolute_difference_as_percent_of_the_mean_size": 8.4, "mean_absolute_difference_in_changes_between_members_as_percent_of_their_mean_size": 24.0}, "rev-vdW-DF2 against r²SCAN+rVV10": {"on_each_member's_sign": {"agree": 2, "disagree": 0}, "on_each_pair's_order": {"agree": 1, "disagree": 0}, "mean_difference": -0.14, "mean_absolute_difference_as_percent_of_the_mean_size": 4.5, "mean_absolute_difference_in_changes_between_members_as_percent_of_their_mean_size": 8.0}, "RPBE against r²SCAN+rVV10": {"on_each_member's_sign": {"agree": 2, "disagree": 0}, "on_each_pair's_order": {"agree": 1, "disagree": 0}, "mean_difference": 0.365, "mean_absolute_difference_as_percent_of_the_mean_size": 11.8, "mean_absolute_difference_in_changes_between_members_as_percent_of_their_mean_size": 36.0}, "ωB97M-V on a cluster against r²SCAN+rVV10": {"on_each_member's_sign": {"agree": 2, "disagree": 0}, "on_each_pair's_order": {"agree": 1, "disagree": 0}, "mean_difference": 0.205, "mean_absolute_difference_as_percent_of_the_mean_size": 6.6, "mean_absolute_difference_in_changes_between_members_as_percent_of_their_mean_size": 20.0}}}]}